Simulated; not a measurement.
{"formula": "K2PbCdCl6", "space_group": "P4mm", "property": "refractive index and optical absorption", "method": {"name": "r²SCAN+rVV10 by independent particles, moved to HSE06's gap, without excitons, local fields, phonons or spin–orbit coupling", "program": "dft", "known_error": "In our tests on 54 crystals with direct gaps over 1.2 eV, it missed the refractive index measured below the gap by 3% on average, while Abbe numbers were about a quarter too high, and absorption near the edge was often only half the measured."}, "notes": ["If p, d or f levels of Pb form a band edge, spin–orbit coupling mixes them, which can shrink the spread between polarisations.", "The onsets share the error of HSE06's gap. In our tests on ten halides of Tl or Pb, HSE06 without spin–orbit coupling missed the measured gap by 0.3 eV on average, either way.", "In our tests on five halides of Tl or Pb, HSE06's gap with the coupling was 0.4 to 1.0 eV narrower than the measured one.", "The remaining notes are on the crystal's structure and ground state.", "Without spin–orbit coupling, the gap in r²SCAN+rVV10 of a halide of Tl or Pb is typically about 10% too narrow.", "With spin–orbit coupling a gap in r²SCAN+rVV10 is usually too narrow, so it needn't be nearer the real one than the gap without."], "caution": "Some of these results are doubtful; see the notes after them.", "structure": {"cell": {"a": 7.513, "c": 5.637}, "sites": [["K", "2c", 0.5, 0, 0], ["Pb", "1a", 0, 0, 0.4109], ["Cd", "1b", 0.5, 0.5, 0.4219], ["Cl", "1a", 0, 0, 0.9057], ["Cl", "1b", 0.5, 0.5, 0.868], ["Cl", "4d", 0.2619, 0.2619, 0.3373]], "relaxed_in": "r²SCAN+rVV10", "starting_structure": "a calculated one from the Alexandria database"}, "values": {"refractive_index_at_long_wavelengths": 1.79, "electronic_permittivity": 3.2, "refractive_index_at_589_nm": 1.84, "refractive_index_at_589_nm_by_polarisation": {"across c": 1.83, "along c": 1.86}, "birefringence_at_long_wavelengths": 0.019, "birefringence_at_589_nm": 0.031, "abbe_number": 19, "onset_of_direct_absorption_at_1_per_μm_eV": 4.09, "onset_above_band_gap_eV": 0.73, "onset_of_direct_absorption_at_10_per_μm_eV": 4.17, "direct_absorption_at_589_nm_per_μm": 0, "efficiency_of_an_ideal_solar_cell_0.5_μm_thick_by_direct_absorption_percent": 0.0}, "ground_state": {"method": "r²SCAN+rVV10", "program": "dft", "energy_above_hull_meV_per_atom": 103, "magnetic_order": "none"}, "notes_on_the_results": {"notes": ["Every transition is moved up by 0.42 eV, which makes the least direct gap 4.09 eV, as in HSE06. The band gap in HSE06 is 3.36 eV, and without phonons nothing is absorbed between the two.", "The transition across r²SCAN+rVV10's least direct gap, at A, is allowed: its Kane energy 2|p|²/m is 4.44 eV, as a mean over polarisations (0.00 across c and 13 along c).", "Some polarisation reaches 1 per μm at 4.09 eV, and at 4.18 eV all of them do, a spread of 0.09 eV. By axis, it is first reached at 4.18 eV across c and 4.09 eV along c.", "Up to 11 eV, the mean ε₂, smoothed by 0.1 eV, has peaks of 2.6 at 4.6 eV, 2.9 at 6.8 eV and 3.1 at 10.1 eV.", "Spin–orbit coupling, which is left out, narrows the least direct gap by 0.73 eV, and may move the onsets by as much. A solar cell's efficiency could be far from this one."]}, "run_times": {"this_property": ["HSE06 single point with band energies (10 atoms, 36 k-points, bands at 5 k-points): 18 s on 16 vCPUs (Intel Xeon).", "r²SCAN+rVV10 single point with independent-particle optics (10 atoms, 48 k-points, 12-point k-mesh for the optics, 103 bands, k·p interpolation between the k-points): 22 s on 4 vCPUs (AMD EPYC).", "r²SCAN+rVV10 single point with independent-particle optics (10 atoms, 48 k-points, 1 k-point for the optics, 27 empty bands): 15 s on 4 vCPUs (AMD EPYC).", "Together these used 7.3 vCPU-minutes."]}}